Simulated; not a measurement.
{"material": "amorphous Ge₃₀S₂₈Te₂₆Se₁₆", "family": "selector and phase-change alloys", "design": {"base": "Te", "second": "Se", "second_percent": 16, "third": "Ge", "third_percent": 30, "fourth": "S", "fourth_percent": 28}, "nominal_atomic_percent": {"Ge": 30.0, "S": 28.0, "Se": 16.0, "Te": 26.0}, "method": "One cell of this glass, which learned potentials quenched from the melt and DFT then relaxed. One cell's values scatter about the glass's. The melts were cooled under a load, which was chosen to bring six trial glasses near their measured densities. So fast a quench leaves more disorder than a real glass has, and the composition may really crystallise or unmix. VASP then calculated the cells in r²SCAN+rVV10 at one k-point, without spin. A cell counts as relaxed if no force is over 0.15 eV/Å. A learned potential proposes how the ions follow a strain or a field, and directions in which it slides are pinned. That can leave one cell's modulus a fifth too high. The moduli are Voigt's averages, an upper bound. Neighbours are counted within 0.4 Å of the sum of their covalent radii but not across four-membered rings, and their means are over the atoms. The mean bond length averages each kind of bond's median. The formation energy is from the elements' crystals and molecules, whose runs had their own cutoff and k-meshes, with no correction. The electrons' responses are plain r²SCAN's. The spectrum is of independent electrons on a finer mesh, with the empty bands raised by HSE06's shift. Tauc's line is fitted where α is 100,000 to 400,000 per cm. The index is at 1550 nm, from that spectrum alone. The index leaves out the defects' absorption, below the Tauc gap or under 0.25 eV in r²SCAN. A nearly gapless cell's index can be a fifth from the others'.", "check_against_measurements": {"summary": "Against measurements on chalcogenide films and glasses, this method's mean error, and its root-mean-square error in a change, were: density 3% low and 4% (32 cases, and 1 with no value); Young's modulus 14% low and 20% (32 cases); index 7% high and 11% (18 cases); dielectric constant κ 4% high and 24% (8 cases, and 2 with no value); Tauc gap 22% low and 29% (27 cases). Over amorphous materials of all sorts, they were 1% high and 2% for 50 bond lengths, and 1% high and 13% for 53 coordination numbers. Between like materials the Tauc gap did no better than predicting no change. There were too few cases to judge dielectric constant κ. No formation energy or thermal conductivity was compared.", "properties": {"density": {"bar": "met", "least_change_taken_as_resolved": "10%"}, "Young's modulus": {"bar": "missed, with an error in a change of 20%, against a bar of 13% and 44% for predicting no change", "least_change_taken_as_resolved": "22%"}, "refractive index": {"bar": "missed, with an error in a change of 11%, against a bar of 3.5% and 22% for predicting no change", "least_change_taken_as_resolved": "13%"}, "mean bond length": {"bar": "missed, with an error in a change of 2.7% among films, against a bar of 2% and 22% for predicting no change", "least_change_taken_as_resolved": "4%"}, "mean coordination number": {"bar": "missed, with an error in a change of 13% (15% among films), against a bar of 10% and 69% for predicting no change", "least_change_taken_as_resolved": "17%"}}, "failed": {"Tauc gap, between like materials": "an error in a change of 29%, against a bar of 9% and 24% for predicting no change"}}, "atoms_in_the_cell": {"Ge": 30, "S": 28, "Se": 16, "Te": 26}, "density_g_per_cm3": 4.001, "youngs_modulus_gpa": 10.709, "mean_coordination": 2.58, "mean_bond_length_angstrom": 2.411, "formation_energy_ev_per_atom": -0.14, "static_dielectric_constant": 10.475, "refractive_index": 2.69, "tauc_gap_ev": 1.008, "bulk_modulus_gpa": 12.453, "shear_modulus_gpa": 3.947, "electronic_dielectric_constant": 6.938, "hse06_gap_between_levels_at_gamma_ev": 1.022, "failures": [], "structure_from_the_learned_potential": {"cubic_cell_side_angstrom": 14.565, "positions_angstrom": {"Ge": [[14.218, 11.893, 7.324], [4.147, 10.308, 5.019], [11.681, 14.535, 7.949], [11.481, 2.228, 10.642], [0.036, 7.853, 3.496], [10.946, 5.825, 10.634], [4.831, 1.959, 0.693], [5.182, 4.908, 8.108], [0.793, 9.697, 13.731], [5.825, 9.305, 2.122], [7.317, 11.062, 10.503], [9.866, 0.131, 0.413], [8.081, 6.669, 1.548], [12.511, 11.082, 1.594], [2.7, 7.921, 1.233], [9.937, 4.975, 4.258], [9.639, 6.793, 13.35], [7.123, 8.853, 13.503], [11.798, 2.712, 1.192], [11.901, 12.703, 4.75], [9.398, 13.965, 10.509], [13.886, 4.291, 9.573], [9.896, 9.0, 9.034], [1.826, 4.768, 8.07], [7.904, 4.694, 6.892], [13.608, 4.131, 3.223], [3.726, 7.956, 7.366], [8.316, 2.791, 1.386], [4.022, 0.49, 13.499], [5.962, 14.239, 11.382]], "S": [[5.679, 12.509, 9.985], [4.395, 7.66, 2.609], [11.226, 0.194, 11.573], [5.81, 5.046, 5.959], [1.235, 6.475, 2.124], [11.63, 3.012, 3.452], [13.511, 2.907, 11.286], [1.661, 9.882, 1.255], [5.701, 13.53, 13.465], [10.201, 6.583, 1.083], [5.183, 8.427, 5.752], [7.797, 8.511, 2.789], [1.131, 5.522, 10.066], [11.345, 2.126, 8.429], [8.132, 10.328, 8.55], [4.727, 6.875, 9.045], [8.838, 12.156, 11.758], [5.283, 11.112, 3.244], [5.85, 10.234, 0.126], [12.149, 0.597, 0.803], [12.197, 5.539, 8.838], [3.575, 3.416, 8.297], [9.992, 3.311, 0.022], [6.78, 2.613, 14.362], [12.327, 11.217, 6.353], [9.804, 13.381, 8.386], [9.276, 9.143, 13.481], [8.865, 0.976, 2.464]], "Se": [[7.15, 4.054, 9.047], [4.215, 1.262, 11.243], [6.612, 6.605, 14.219], [6.19, 9.142, 11.35], [9.849, 3.8, 11.292], [2.03, 6.517, 6.458], [11.999, 6.856, 12.482], [7.653, 4.668, 2.872], [13.546, 4.277, 0.846], [13.549, 12.675, 3.047], [8.992, 7.064, 10.08], [13.453, 6.003, 4.666], [7.75, 1.046, 10.722], [0.05, 3.306, 7.556], [11.963, 0.334, 5.624], [9.209, 3.15, 5.778]], "Te": [[0.291, 9.392, 8.045], [1.72, 12.865, 11.617], [5.046, 2.391, 4.479], [10.778, 8.264, 6.679], [9.52, 11.928, 4.05], [13.599, 8.884, 10.507], [0.85, 2.359, 3.993], [8.395, 7.115, 6.077], [4.576, 0.362, 2.716], [1.389, 13.006, 5.727], [11.504, 10.552, 10.319], [1.694, 14.116, 14.05], [5.535, 11.584, 6.879], [12.317, 8.649, 2.441], [0.465, 7.135, 13.18], [2.731, 10.389, 12.15], [13.748, 13.596, 9.233], [3.414, 4.118, 0.914], [2.98, 4.108, 3.656], [9.965, 11.924, 1.362], [2.992, 10.276, 8.347], [13.41, 11.434, 13.747], [1.518, 9.811, 4.713], [2.456, 14.372, 7.89], [4.955, 14.231, 6.685], [3.236, 7.137, 13.38]]}}, "structure_relaxed_by_dft": {"cubic_cell_side_angstrom": 14.702, "positions_angstrom": {"Ge": [[14.221, 11.847, 7.165], [4.232, 10.497, 4.963], [11.76, 14.551, 7.981], [11.625, 2.138, 10.696], [14.449, 7.973, 3.349], [11.04, 5.737, 10.788], [4.851, 2.096, 0.671], [5.185, 4.951, 8.23], [1.005, 10.179, 13.884], [6.104, 9.473, 2.283], [7.487, 11.093, 10.701], [9.992, 0.3, 0.269], [8.17, 6.608, 1.611], [12.706, 11.309, 1.447], [2.725, 8.241, 1.358], [9.929, 5.025, 4.4], [9.784, 6.63, 13.524], [7.362, 8.88, 13.769], [11.883, 2.828, 1.144], [11.937, 12.857, 4.659], [9.557, 13.999, 10.649], [14.003, 4.289, 9.664], [10.0, 8.958, 9.244], [1.836, 4.823, 8.17], [7.935, 4.644, 7.033], [13.613, 4.254, 3.222], [3.756, 8.012, 7.361], [8.381, 2.828, 1.432], [4.077, 0.645, 13.555], [6.115, 14.308, 11.585]], "S": [[5.835, 12.548, 10.22], [4.413, 8.038, 2.781], [11.437, 0.089, 11.629], [5.846, 4.999, 6.083], [1.221, 6.722, 2.106], [11.687, 3.042, 3.416], [13.643, 2.859, 11.356], [1.745, 10.246, 1.331], [5.713, 13.772, 13.711], [10.29, 6.35, 1.159], [5.315, 8.55, 5.916], [7.964, 8.392, 2.92], [1.09, 5.538, 10.177], [11.523, 2.022, 8.476], [8.243, 10.32, 8.732], [4.671, 6.934, 9.123], [9.017, 12.204, 11.944], [6.061, 11.202, 3.607], [6.197, 10.369, 0.258], [12.306, 0.746, 0.676], [12.278, 5.508, 8.958], [3.574, 3.447, 8.423], [10.021, 3.293, 14.677], [6.828, 2.744, 14.534], [12.228, 11.35, 6.265], [9.836, 13.475, 8.488], [9.531, 9.031, 13.726], [8.957, 0.971, 2.405]], "Se": [[7.139, 4.064, 9.201], [4.444, 1.267, 11.279], [6.635, 6.687, 14.496], [6.391, 9.188, 11.617], [9.92, 3.656, 11.279], [2.033, 6.541, 6.508], [12.151, 6.507, 12.7], [7.68, 4.621, 2.967], [13.576, 4.483, 0.855], [13.675, 12.813, 3.047], [9.087, 7.008, 10.292], [13.463, 6.13, 4.627], [7.934, 0.959, 10.973], [0.038, 3.37, 7.614], [11.941, 0.316, 5.657], [9.3, 3.141, 5.922]], "Te": [[0.042, 9.28, 7.761], [1.743, 13.148, 11.665], [4.828, 2.249, 4.585], [10.862, 8.178, 6.891], [9.61, 12.067, 3.824], [13.922, 9.145, 10.491], [0.714, 2.476, 3.992], [8.448, 7.087, 6.242], [4.515, 0.392, 2.613], [1.167, 13.132, 5.593], [11.654, 10.593, 10.314], [1.698, 14.514, 14.051], [5.458, 11.52, 7.165], [12.354, 8.79, 1.986], [0.535, 7.672, 13.266], [3.043, 10.874, 12.41], [13.83, 13.508, 9.168], [3.497, 4.289, 1.047], [2.914, 4.159, 3.751], [10.175, 12.16, 1.153], [2.828, 10.325, 8.164], [13.722, 11.889, 13.812], [1.14, 9.525, 4.781], [2.289, 14.445, 7.783], [4.913, 14.246, 7.003], [3.251, 7.49, 13.617]]}}, "run_times": ["melt and quench on a learned NEP in LAMMPS, and an anneal on PET-MAD-S 1.6, 6 runs (100 atoms): 1,088 to 1,120 s each on 4 vCPUs (AMD EPYC).", "r²SCAN+rVV10 relaxation in VASP, 6 runs (100 atoms): 796 to 1,844 s each on 16 vCPUs (AMD EPYC, Intel Xeon).", "r²SCAN response to a field in VASP, 3 runs (100 atoms): 1,380 to 3,245 s each on 16 vCPUs (AMD EPYC, Intel Xeon).", "r²SCAN+rVV10 force constants in VASP, 3 runs (100 atoms): 660 to 871 s each on 16 vCPUs (AMD EPYC, Intel Xeon).", "r²SCAN+rVV10 elastic constants in VASP, 6 runs (100 atoms): 1,199 to 1,787 s each on 16 vCPUs (AMD EPYC, Intel Xeon).", "HSE06 levels in VASP, 4 runs (100 atoms): 194 to 232 s each on 16 vCPUs (AMD EPYC, Intel Xeon).", "r²SCAN optical spectrum in VASP, 4 runs (100 atoms): 461 to 1,693 s each on 16 vCPUs (AMD EPYC, Intel Xeon).", "r²SCAN response to a field in VASP, with no result: 7,849 s on 16 vCPUs (AMD EPYC)."]}